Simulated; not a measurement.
{"formula": "Zn2Sn2AsP3", "space_group": "C2", "property": "point defect", "of": {"defect": "P vacancy", "site": ["P", "4c", 0.2501, 0.2582, 0.7693]}, "method": {"name": "r²SCAN supercell at one k-point, searched from several starting structures in PBEsol, corrected for its size, and set against HSE06's band edges", "program": "VASP 6.6.1, with our DFT code for the band edges and the permittivity, and pydefect 0.10.1 for the correction", "known_error": "Seven anion vacancies' levels were 0.6 eV from measured ones on average; formation energies were 0.5 eV off for Schottky and Frenkel pairs, nearly all in halides, and a like calculation of neutral oxygen vacancies was 0.8 eV off."}, "caution": "Some of these results are doubtful; see the notes after them.", "values": {"host_band_gap_eV": 1.39, "stable_charges": [1, 0, -1], "further_charges_may_be_stable": true, "transition_levels": [{"charges": "+1/0", "above_valence_band_eV": null, "below_conduction_band_eV": null}, {"charges": "0/-1", "above_valence_band_eV": 0.91, "below_conduction_band_eV": 0.48}], "formation_energy_with_fermi_level_at_valence_band_top_eV": {"+1": null, "0": 1.35, "-1": 2.26}, "formation_energy_with_fermi_level_in_mid_gap_eV": 1.35, "growth_for_these_energies": {"favours_the_defect": "most", "chemical_potentials_from_elements_at_0_K_eV": {"P": -0.48}, "in_equilibrium_with": ["elemental Sn", "solid ZnSnP₂ from the Materials Project", "solid Zn₃P₂ from the Materials Project"]}, "opposite_growth": {"chemical_potentials_from_elements_at_0_K_eV": {"P": -0.08}, "in_equilibrium_with": ["solid ZnSnAs₂ from the Materials Project", "solid ZnSnP₂ from the Materials Project", "solid SnAs (structure by analogy)", "solid ZnP₂ from the Materials Project"], "adds_to_formation_energy_eV": 0.4}, "unpaired_electrons": {"+1": 0, "0": 1, "-1": 0}}, "structure": {"cell": {"a": 12.781, "b": 5.695, "c": 5.71, "beta": 116.55}, "sites": [["Zn", "4c", 0.1293, 0, 0.8695], ["Sn", "4c", 0.1256, 0.512, 0.379], ["As", "2a", 0, 0.229, 0], ["P", "2b", 0, 0.7797, 0.5], ["P", "4c", 0.2501, 0.2582, 0.7693]], "relaxed_in": "r²SCAN", "starting_structure": "a calculated one from the Open Quantum Materials Database"}, "ground_state": {"method": "r²SCAN", "program": "our DFT code", "energy_above_hull_meV_per_atom": 3, "magnetic_order": "none"}, "notes_on_the_results": {"notes": ["Charges from +3 to −1 were calculated, in a supercell of 48 atoms whose images lie 10.7 Å apart. There, at one mean-value k-point, away from Γ, VASP relaxed 13 defect structures with PBEsol, and then, with r²SCAN, the best at each charge that the defect held. A relaxation stops, often at its first step in the second functional, once it is predicted to gain under 4 meV more in the first or 8 meV in the second, and that gain is counted. One that runs out of steps may have up to 50 meV left. The size correction (after Kumagai and Oba) uses a static permittivity of 13.2 to 13.7 by axis. Of two sites it is on the one that is lowest at a charge of +3, by 0.02 eV in PBEsol. Its other charges were started only there, and on another site its levels may differ.", "Aligned by the mean electrostatic potential, HSE06's valence-band top lies 0.24 eV below r²SCAN's, and its conduction-band bottom 0.16 eV above r²SCAN's, whose gap is 0.99 eV with the supercell's settings. These values leave out spin–orbit coupling, which narrows the ground state's gap by 0.04 eV. Unless it is said below, a deep level stays put while those edges move, so its depth changes by that edge's shift.", "It isn't clear whether one of its orbitals shifts with a band edge from r²SCAN to HSE06, which leaves its donor level (between 0.85 and 1.33 eV below the conduction-band bottom) unsettled.", "At a charge of +1, its 2 nearest Zn (at first 2.38 Å away) move about 0.45 Å outwards, and its 2 nearest Sn (at first 2.53 Å away) move about 0.25 Å inwards. At a charge of 0, with one unpaired electron and 64% of the atoms' spin on two Sn, one As and one P, its 2 nearest Zn (at first 2.38 Å away) move about 0.4 Å outwards, and its 2 nearest Sn (at first 2.53 Å away) move about 0.35 Å inwards. At a charge of −1, its 2 nearest Zn (at first 2.38 Å away) move about 0.35 Å outwards, and its 2 nearest Sn (at first 2.53 Å away) move about 0.4 Å inwards.", "These energies put the crystal 3 meV per atom above its competing phases of other formulas, which is within the functional's error, so it is taken as level with them, which narrows the chemical potentials' range or fixes them.", "At a charge of +1 the defect can capture an electron from the conduction-band bottom, which frees 0.85 eV. Its luminescence isn't settled, since its level (+1/0) turns on whether one of its orbitals moves with a band edge, which is in doubt, so these numbers are only for information. The atoms then move, by 3.2 amu^½ Å in mass-weighted distance, and give 0.18 eV to phonons, so the emission peaks at 0.66 eV. Of that relaxation, 0.02 eV is the correction for the cell's size, mostly for the ions' polarisation beyond it. The motion and its forces are only those within the cell. By the forces that set off that motion, the phonons' mean energy is 22 meV, and so the Huang–Rhys factor is 8.1. That makes the band 0.15 eV wide at half its height in the cold, and 0.24 eV at 300 K. The two states' parabolas cross 0.60 eV up, which is the classical barrier to capture without light. Any error in HSE06's gap passes into these energies.", "A separate search, for the crystal's doping limits, found this defect lower, with a formation energy at the valence-band top of 2.00 eV at a charge of −1, though perhaps on another site. So a stable charge or a level may be missing or wrong here.", "These numbers aren't settled, and are only for information. With the Fermi level at the valence-band top, the formation energy came out at 0.80 eV at a charge of +1. Counted from the valence-band top, the runs put the level (+1/0) at 0.55 eV.", "The remaining notes are on the crystal's structure and ground state.", "At its size, the gap in r²SCAN is typically 20 to 40% too narrow, by our tests, and can be under half the real one."]}, "run_times": {"this_property": ["Our DFT code, r²SCAN single point (8 atoms, 48 k-points): 13 s on 4 vCPUs (Intel Xeon Platinum 8488C).", "Our DFT code, HSE06 single point with band energies (8 atoms, 75 k-points, bands at 3 k-points): 86 s on 16 vCPUs (Intel Xeon).", "Our DFT code, r²SCAN single point with band energies (8 atoms, 5×5×5 k-mesh, bands at 4 k-points): 14 s on 4 vCPUs (Intel Xeon).", "Our DFT code, r²SCAN DFPT Γ-point phonons, permittivity and Born charges with their ground state (8 atoms, 128 k-points, 9×9×9 k-mesh for the density and further k-points of its own for the field's response): 2.2 min on 16 vCPUs (AMD EPYC).", "pydefect, finite-size charge corrections, 13 runs: 2 to 3 s each on 4 vCPUs, summing to 31 s.", "Its runs, timed or not, include those on the perfect crystal, and any on an element, but not those behind its hull of competing phases."]}}